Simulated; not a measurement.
{"formula": "Ba(SeH)F", "space_group": "Amm2", "property": "effective masses", "method": {"name": "r²SCAN without spin–orbit coupling or phonons, as the bare bands' conductivity masses, averaged over each edge's carriers at 300 K", "program": "The DFT code and BoltzTraP2 26.3.1", "known_error": "In our tests against HSE06 with spin–orbit coupling, r²SCAN's mean masses were 8% off for the electrons of 12 semiconductors and 13% off for the holes of nine, which were mostly too light."}, "notes": ["A carrier's mass is the harmonic mean over directions.", "The distance to the next band is the least at one k-point, among the states within 0.1 eV of the edge.", "The remaining notes are on the crystal's structure and ground state.", "The gap in r²SCAN is typically 20 to 30% too narrow, by our tests."], "values": {"electron_mass_mₑ": 0.47, "electron_masses_by_direction_mₑ": {"along b": 0.37, "along c": 0.38, "along a": 0.91}, "electron_density_of_states_mass_mₑ": 0.49, "effective_density_of_conduction_states_at_300_K_per_cm3": 8.6e+18, "conduction_bottom_at": "Γ", "distance_to_the_next_conduction_band_eV": 1.08, "hole_mass_mₑ": 0.89, "hole_masses_by_direction_mₑ": {"along b": 0.39, "along c": 2.3, "along a": 2.5}, "hole_density_of_states_mass_mₑ": 1.2, "effective_density_of_valence_states_at_300_K_per_cm3": 3.4e+19, "valence_top_at": "Γ", "distance_to_the_next_valence_band_eV": 0.37}, "structure": {"cell": {"a": 5.07, "b": 4.473, "c": 7.579}, "sites": [["Ba", "2a", 0, 0, 0], ["H", "2b", 0.5, 0, 0.4441], ["Se", "2b", 0.5, 0, 0.6382], ["F", "2a", 0, 0, 0.3323]], "relaxed_in": "r²SCAN", "starting_structure": "a calculated one from the Alexandria database"}, "ground_state": {"method": "r²SCAN", "program": "dft", "energy_above_hull_meV_per_atom": 28, "magnetic_order": "none"}, "run_times": {"this_property": ["r²SCAN single point with band energies, 6 runs (4 atoms, 90 k-points): from 8 s (bands at 108 k-points) to 24 s (bands at 320 k-points) on 4 vCPUs (Intel Xeon), summing to 97 s.", "BoltzTraP2, band interpolation and Boltzmann transport (4 atoms, 3 bands, 523 irreducible k-points): 28 s on 4 vCPUs (AMD EPYC).", "Together these used 8.3 vCPU-minutes."]}}